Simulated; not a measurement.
{"material": "amorphous Al₇₀Nb₂₄La₆ oxide", "nominal_atomic_percent": {"Al": 25.55, "La": 2.19, "Nb": 8.76, "O": 63.5}, "how_its_cells_were_made": "The learned potential PET-MAD-S 1.6 cooled 6 melts of about 100 atoms (starting temperature 3500 to 4000 K) at 77 to 88 K/ps, with its pressure corrected to DFT's, to 45% of their starting temperature, and then to 300 K in a few ps. VASP, in r²SCAN+rVV10 without spin, then relaxed each glass's atoms and volume at 0 K. Springs kept the hot anions from pairing. So fast a quench leaves more disorder than a real glass has, and the composition may really crystallise or unmix.", "cell": "Number 6 of 6. One cell's values scatter about the glass's.", "atoms_in_the_cell": {"Al": 27, "La": 2, "Nb": 9, "O": 66}, "structure": {"method": "A learned potential's quench, last relaxed in r²SCAN+rVV10 by our DFT code.", "cubic_cell_side_angstrom": 10.791, "positions_angstrom": {"Al": [[10.58, 10.07, 0.19], [9.28, 6.4, 6.72], [8.03, 4.06, 7.38], [10.58, 7.32, 9.49], [1.24, 1.03, 8.44], [8.79, 10.73, 4.44], [3.84, 6.91, 0.58], [3.06, 9.81, 10.29], [9.47, 2.95, 5.33], [3.95, 7.91, 6.32], [4.95, 4.06, 7.84], [1.55, 8.51, 1.8], [2.65, 4.0, 9.9], [3.71, 1.59, 9.05], [3.16, 10.14, 4.33], [9.24, 7.45, 1.39], [7.45, 0.99, 7.08], [1.94, 9.35, 7.28], [4.77, 4.08, 4.71], [7.52, 6.64, 10.5], [7.48, 3.47, 9.88], [6.24, 6.74, 7.78], [8.27, 1.37, 0.92], [5.82, 6.89, 4.91], [4.37, 1.43, 6.31], [2.58, 6.46, 8.85], [2.92, 6.38, 3.47]], "La": [[7.12, 4.42, 2.48], [6.43, 10.12, 10.02]], "Nb": [[10.5, 4.95, 3.54], [0.23, 8.06, 4.62], [1.0, 1.86, 3.78], [9.5, 9.79, 7.67], [3.8, 3.13, 2.1], [0.06, 4.2, 8.26], [5.89, 8.53, 2.37], [5.8, 0.92, 3.1], [0.49, 2.41, 0.42]], "O": [[4.17, 3.27, 9.18], [9.77, 9.31, 4.1], [3.68, 4.8, 3.48], [0.39, 3.43, 4.87], [9.82, 6.62, 5.05], [3.45, 5.67, 10.22], [1.72, 9.83, 0.66], [5.12, 4.03, 1.29], [0.74, 8.39, 6.31], [5.45, 2.84, 3.66], [1.78, 8.79, 3.57], [1.44, 7.29, 9.88], [5.74, 0.91, 7.29], [7.51, 7.8, 1.13], [2.14, 10.14, 8.83], [4.33, 1.31, 1.86], [4.42, 0.7, 4.69], [0.55, 4.08, 10.15], [8.98, 10.59, 0.79], [4.79, 5.77, 7.73], [8.98, 3.82, 8.93], [10.61, 8.51, 1.45], [4.41, 9.43, 3.2], [6.68, 7.52, 9.26], [9.3, 6.77, 10.53], [4.56, 3.28, 6.26], [7.1, 10.69, 3.99], [9.39, 6.06, 2.44], [8.92, 8.16, 7.14], [8.08, 2.51, 6.43], [7.28, 4.95, 0.06], [8.85, 4.04, 4.05], [7.63, 5.82, 7.13], [0.4, 2.5, 7.7], [8.16, 0.08, 8.51], [8.51, 10.68, 6.17], [2.44, 3.44, 0.84], [9.64, 4.45, 6.58], [2.57, 7.05, 1.83], [3.98, 7.06, 4.76], [1.99, 4.83, 8.3], [6.59, 3.68, 8.33], [1.66, 0.35, 4.55], [5.72, 7.81, 6.45], [0.83, 1.3, 1.94], [7.17, 1.83, 10.4], [9.75, 1.42, 4.35], [0.4, 10.62, 7.28], [6.78, 7.86, 3.83], [3.02, 1.29, 7.44], [4.15, 8.5, 10.67], [0.11, 0.85, 10.05], [10.44, 6.26, 8.08], [1.2, 6.27, 3.97], [6.25, 10.25, 1.55], [2.66, 2.59, 3.69], [10.17, 9.09, 9.43], [4.32, 0.26, 9.98], [3.21, 9.48, 5.99], [6.11, 5.22, 4.69], [0.4, 3.87, 2.3], [2.89, 7.73, 7.68], [2.1, 2.08, 9.69], [5.15, 6.89, 1.79], [7.28, 1.91, 2.29], [9.47, 2.67, 0.74]]}}, "density": {"method": "The volume that VASP's r²SCAN+rVV10 gave after the learned potential's quench.", "known_error": "It was 4% from the measured density (root mean square) in 45 oxide glasses and dense films.", "g_per_cm3": 3.83}, "thermal_conductivity": {"method": "Calculated by the harmonic theory of Allen and Feldman, in r²SCAN+rVV10 without spin, by our plane-wave PAW DFT code. That relaxed the cell's atoms again at its volume, to 0.003 eV/Å, and found its force constants by perturbation theory, at 500 eV and Γ. They were interpolated to 4×4×4 wavevectors, with the long-ranged forces of the Born charges. A mode's diffusivity sums its couplings to the others by the heat flux, and we gave that sum's delta function a Gaussian's standard deviation of 1.3 meV, which is four spacings of the lower half of the modes. The modes have Bose–Einstein statistics, and the structure is frozen at every temperature. Anharmonicity, the long free paths of sound waves, any electrons' heat and a film's interfaces are left out.", "known_error": "It usually reads low, and it failed its check on films. For about 55 bulk oxide glasses at room temperature, it gave a median 0.8 of the measured value, and 0.65 to 1.1 for eight in ten. About a quarter of those were measured as diffusivities, which we multiplied by our own heat capacities. For 19 oxide and nitride films the median was 0.8 too, but that range was 0.5 to 1.6, and it predicted the changes between one laboratory's films no better than assuming none. In–Zn and In–Ga–Zn oxides read 0.45 to 0.75, and no oxide of Hf or Zr could be checked. Other temperatures are nearly unchecked, and the cold values can be much lower still, as Si₃N₄'s was at 100 K.", "cautions": ["Some of these results are doubtful; see the notes after them."], "at_300_k_w_per_m_k": 1.04, "along_x_y_and_z_at_300_k_w_per_m_k": [0.995, 1.15, 0.98], "by_temperature_w_per_m_k": {"100 K": 0.469, "150 K": 0.679, "200 K": 0.836, "250 K": 0.953, "300 K": 1.04, "400 K": 1.16, "500 K": 1.23, "600 K": 1.27}, "notes_on_the_results": {"cautions": ["In this cell, some interpolated modes away from Γ are imaginary, and are left out."]}}, "dielectric_response": {"method": "Perturbation theory in r²SCAN+rVV10 by our DFT code, on a shifted 2×2×2 mesh, with the ions' part from the harmonic modes at Γ. One soft mode can dominate that part in a cell.", "known_error": "These weren't themselves checked against measurements. In 356 oxide cells both constants were a median 2% above those of a method in VASP, whose static constant erred by about 25% against measured oxides. That one was 1.6 to 1.8 times too high for five of nine films with much La or Zr, and only 0.4 to 0.6 of the four highest measured constants, those of Nb₂O₅, SrTa₂O₆, LaLuO₃ and a bismuth borate.", "electronic_dielectric_constant": 3.4, "static_dielectric_constant": 12.6, "mean_born_charges_e": {"Al": 2.9, "La": 4.2, "Nb": 5.27, "O": -2.03}}, "run_times": ["r²SCAN+rVV10 relaxation, perturbation theory with a field and Allen–Feldman sums in our DFT code (104 atoms): 546 s on 16 vCPUs (AMD EPYC)."]}